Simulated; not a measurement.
{"formula": "TiMnAs2", "space_group": "P-3m1", "property": "electric field gradients and quadrupole couplings", "method": {"name": "r²SCAN", "program": "dft", "known_error": "In our tests on 74 crystals, none a known magnet or with a U, 83 quadrupole couplings lay typically 10% from the measured ones, but small ones can be far off, and in four salts with nearly degenerate d orbitals Fe's Mössbauer splittings were mostly 1.6 to 3 times too large."}, "notes": ["The gradients are for atoms at rest. Vzz is the tensor's principal value of largest size. A coupling is the size of eQVzz/h, for the isotope's tabulated quadrupole moment Q (Stone, IAEA, INDC(NDS)-0833, 2021).", "The gradients are those of the magnetic state, whose order, uneven filling of the orbitals or slight distortion can give a site a gradient or an asymmetry that the structure's symmetry forbids. Where it makes a site's atoms differ, the largest is given. An NQR line leaves out the hyperfine field of that order, which would split it.", "The remaining notes are on the crystal's structure and ground state.", "r²SCAN can give a metal moments that are too large, or that the real one lacks, and can choose the wrong order."], "caution": "Some of these results are doubtful; see the notes after them.", "values": {"sites": {"Ti": {"Vzz_1e21_V_per_m2": -2.97, "asymmetry": 0.0, "isotope": "49Ti", "quadrupole_coupling_size_MHz": 17.7, "highest_NQR_line_MHz": 3.8}, "Mn": {"Vzz_1e21_V_per_m2": -3.18, "asymmetry": 0.0, "isotope": "55Mn", "quadrupole_coupling_size_MHz": 25.4, "highest_NQR_line_MHz": 7.62}, "As": {"Vzz_1e21_V_per_m2": 1.31, "asymmetry": 0.0, "Vzz_axis": "along c", "isotope": "75As", "quadrupole_coupling_size_MHz": 9.89, "highest_NQR_line_MHz": 4.94}}}, "structure": {"cell": {"a": 3.65, "c": 6.046}, "sites": [["Ti", "1a", 0, 0, 0], ["Mn", "1b", 0, 0, 0.5], ["As", "2d", "1/3", "2/3", 0.2536]], "relaxed_in": "r²SCAN", "starting_structure": "a calculated one, made by putting other elements into a structure from the Materials Project or the Crystallography Open Database and relaxing it with the learned potential PET-OMat"}, "ground_state": {"method": "r²SCAN", "program": "dft", "energy_above_hull_meV_per_atom": 0, "magnetic_order": "ferromagnetic"}, "notes_on_the_results": {"notes": ["By Löwdin's projections, As's p orbital along the axis of Vzz holds 1.35 electrons, and the two across it 1.33 each on average. These counts move charge from anions to cations, so they compare only between sites with like neighbours, and to about 0.03 electron. In our tests an imbalance of under 0.2 electron followed the gradient poorly.", "At Ti and Mn, a coarser mesh of k-points may change the gradient by up to a quarter, or by 0.04 × 10²¹ V/m² where it is small."]}, "run_times": {"this_property": ["r²SCAN single point with electric field gradients, 2 runs (4 atoms, spin-polarised): 65 s (6,776 k-points) and 97 s (18,259 k-points) on 16 vCPUs (AMD EPYC).", "r²SCAN single point (4 atoms, 3,600 k-points, spin-polarised): 31 s on 16 vCPUs (AMD EPYC).", "Together these used 51 vCPU-minutes."]}}